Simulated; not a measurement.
{"formula": "Ag2CoBr4", "space_group": "I-42m", "property": "refractive index and optical absorption", "method": {"name": "r²SCAN+U+rVV10 by independent particles, moved to HSE06's gap, without excitons, local fields, phonons or spin–orbit coupling", "program": "dft", "known_error": "We have no test on magnets, and in our tests on 54 other crystals with direct gaps over 1.2 eV, it missed the refractive index measured below the gap by 3% on average."}, "notes": ["In a magnet one shift for all transitions is crude, and those within an ion's own shell, which colour many such crystals, are missing. Local fields would lower the index and the absorption most for light polarised perpendicular to its layers. In our tests on four layered semiconductors, that index less the one within the layers was 0.2 to 0.6 too high, so a large birefringence may be half the real one, and a small one many times too small or of the wrong sign.", "The onsets share the error of HSE06's gap. In our tests on 44 magnetic insulators of 3d metals, HSE06 missed the measured gap, mostly an edge of absorption, by 0.7 eV on average, and was usually too wide.", "The remaining notes are on the crystal's structure and ground state.", "In our tests on five chlorides and bromides, the gap in r²SCAN with a U was up to 1.5 eV too narrow.", "r²SCAN+U+rVV10 can choose the wrong magnetic order, or give one to a crystal that really has none."], "caution": "The crystal's structure or ground state is in some doubt; see the notes after the results.", "values": {"refractive_index_at_long_wavelengths": 2.03, "electronic_permittivity": 4.12, "refractive_index_at_589_nm": 2.1, "refractive_index_at_589_nm_by_polarisation": {"across c": 2.15, "along c": 2.02}, "birefringence_at_long_wavelengths": 0.107, "birefringence_at_589_nm": 0.126, "abbe_number": 18, "onset_of_direct_absorption_at_1_per_μm_eV": 3.44, "onset_above_band_gap_eV": 0.27, "onset_of_direct_absorption_at_10_per_μm_eV": 3.76, "direct_absorption_at_589_nm_per_μm": 0, "efficiency_of_an_ideal_solar_cell_0.5_μm_thick_by_direct_absorption_percent": 1.5}, "structure": {"cell": {"a": 6.871, "c": 7.975}, "sites": [["Ag", "4c", 0, 0.5, 0], ["Co", "2a", 0, 0, 0], ["Br", "8i", 0.2157, 0.2157, 0.1555]], "relaxed_in": "r²SCAN+U+rVV10 (U = 2.3 eV on Co)", "starting_structure": "a calculated one from the Alexandria database"}, "ground_state": {"method": "r²SCAN+U+rVV10", "program": "dft", "energy_above_hull_meV_per_atom": 63, "magnetic_order": "antiferromagnetic"}, "notes_on_the_results": {"notes": ["Every transition is moved up by 0.79 eV, which makes the least direct gap 3.17 eV, as in HSE06. That is also its band gap.", "The transition across r²SCAN+U+rVV10's least direct gap is forbidden or nearly so: its Kane energy 2|p|²/m is under 0.01 eV. The first transition at that point whose mean Kane energy is 1 eV or more lies 0.38 eV higher.", "The polarisations' onsets lie close together: their spread, from where one reaches 1 per μm to where all do, is 0.05 eV.", "Up to 10 eV, the mean ε₂, smoothed by 0.1 eV, has peaks of 1.9 at 4.2 eV, 3.1 at 5.7 eV and 5.5 at 8.4 eV.", "Sunlight (AM1.5G) offers 1.2 mA/cm² above the band gap of 3.17 eV, of which a film 500 nm thick on a mirror, with no reflection at its front, absorbs 0.6. With only the radiative loss of a perfect absorber with that gap, a film's efficiency would be 1.5%.", "The remaining notes are on the crystal's structure and ground state.", "The crystal's relaxation moved far from the starting structure."]}, "run_times": {"this_property": ["HSE06 single point with band energies (14 atoms, 3×3×3 k-mesh, bands at 6 k-points, spin-polarised): 59 s on 16 vCPUs (Intel Xeon).", "r²SCAN+U+rVV10 single point with independent-particle optics (14 atoms, 96 k-points, 48-point k-mesh for the optics, 161 bands, k·p interpolation between the k-points, spin-polarised): 58 s on 16 vCPUs (Intel Xeon).", "r²SCAN+U+rVV10 single point with independent-particle optics (14 atoms, 96 k-points, 1 k-point for the optics, 36 empty bands, spin-polarised): 50 s on 16 vCPUs (Intel Xeon).", "Together these used 45 vCPU-minutes."]}}